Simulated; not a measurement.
{"formula": "C19H12CoN4O4", "space_group": "Cc", "property": "band gap", "method": {"name": "HSE06, without phonons or spin–orbit coupling", "program": "dft", "known_error": "In our tests on 44 magnetic insulators of 3d metals, HSE06 missed the measured gap, mostly an edge of absorption, by 0.7 eV on average, and was usually too wide."}, "notes": ["The least direct gap is taken within one spin.", "Excitations within a partly filled d shell can absorb light far below this gap.", "Coordinates of k are in the reciprocal axes of the conventional cell.", "The remaining notes are on the crystal's structure and ground state.", "r²SCAN+rVV10 can choose the wrong magnetic order, or give one to a crystal that really has none."], "caution": "The crystal's structure or ground state is in some doubt; see the notes after the results.", "values": {"band_gap_eV": 2.72, "gap_type": "between opposite spins", "valence_top_at": "zone-boundary point k = (0.5, 0.5, 0)", "conduction_bottom_at": "zone-boundary point k = (0, 1, 0)", "least_direct_gap_eV": 2.74, "least_direct_gap_at": "zone-boundary point k = (0, 1, 0)"}, "structure": {"cell": {"a": 9.929, "b": 23.45, "c": 7.774, "beta": 118.75}, "sites": [["Co", "4a", 0.0019, 0.1116, -0.008], ["C", "4a", 0.0083, 0.4353, 0.5863], ["C", "4a", 0.0154, 0.2925, 0.0529], ["C", "4a", 0.0218, 0.2336, 0.0794], ["C", "4a", 0.0814, 0.4489, 0.1506], ["C", "4a", 0.0827, 0.2072, 0.273], ["C", "4a", 0.1326, 0.1218, 0.4396], ["C", "4a", 0.1306, 0.2382, 0.4455], ["C", "4a", 0.1478, 0.4547, 0.6056], ["C", "4a", 0.185, 0.487, 0.1396], ["C", "4a", 0.1817, 0.1493, 0.6182], ["C", "4a", 0.182, 0.2085, 0.62], ["C", "4a", 0.2488, 0.4156, 0.5735], ["C", "4a", 0.2546, 0.0459, 0.0764], ["C", "4a", 0.3314, 0.4674, 0.1633], ["C", "4a", 0.4063, 0.0268, 0.0993], ["C", "4a", 0.3988, 0.2237, 0.2075], ["C", "4a", 0.4098, 0.2818, 0.2444], ["C", "4a", 0.4442, 0.0313, 0.6314], ["C", "4a", 0.453, 0.1859, 0.3645], ["O", "4a", 0.1671, 0.0093, 0.0869], ["O", "4a", 0.2209, 0.0988, 0.0455], ["O", "4a", 0.2153, 0.3644, 0.5283], ["O", "4a", 0.3825, 0.4167, 0.2115], ["N", "4a", 0.0866, 0.1499, 0.2717], ["N", "4a", 0.377, 0.4375, 0.5817], ["N", "4a", 0.4136, 0.4935, 0.6308], ["N", "4a", 0.4705, 0.3029, 0.4266], ["H", "4a", 0.0591, 0.3202, 0.1797], ["H", "4a", 0.1136, 0.4045, 0.1801], ["H", "4a", 0.1292, 0.0756, 0.4308], ["H", "4a", 0.1303, 0.2843, 0.4468], ["H", "4a", 0.2161, 0.1247, 0.7509], ["H", "4a", 0.2196, 0.2322, 0.7552], ["H", "4a", 0.3479, 0.2078, 0.0586], ["H", "4a", 0.3649, 0.0601, 0.6444], ["H", "4a", 0.3696, 0.3132, 0.1276], ["H", "4a", 0.4442, 0.1403, 0.3383], ["H", "4a", 0.4808, 0.1096, 0.0574], ["H", "4a", 0.5166, 0.4963, 0.1378]], "relaxed_in": "r²SCAN+rVV10", "starting_structure": "a measured one from the Crystallography Open Database"}, "ground_state": {"method": "r²SCAN+rVV10", "program": "dft", "energy_above_hull_meV_per_atom": 221, "band_gap_eV": 1.59, "magnetic_order": "ferromagnetic", "kind_of_order_is_decided_in_this_method": false}, "notes_on_the_results": {"notes": ["The valence top is in the majority spin, and the conduction bottom in the other.", "The remaining notes are on the crystal's structure and ground state.", "The magnetic order is undecided, since the lowest states are too close to rank with confidence."]}, "run_times": {"this_property": ["HSE06 single point with band energies (80 atoms, 12 k-points, bands at 5 k-points, spin-polarised): 4.2 min on 32 vCPUs (Intel Xeon)."]}}